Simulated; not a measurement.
{"formula": "Pt2Sn", "space_group": "I4/mmm", "property": "Bader charges", "method": {"name": "r²SCAN, with Bader's analysis of the density", "program": "our DFT code", "known_error": "In our tests on over 100 crystals, our DFT code's and VASP's mean charges of an element differed by 0.01 e in the median, and by about 0.3 e at most, in perchlorates, where our DFT code's match a calculation with all the electrons."}, "notes": ["A Bader charge is not an oxidation state: in a salt it's usually smaller, and in an alloy it also counts how the atoms share the space.", "Our own script averages the atoms' charges, and gives any maximum of the density on a bond between two like atoms of a non-metal or metalloid to those atoms.", "Electrons between the atoms, as in an electride, count as an atom's unless the density has a maximum there.", "The values leave out spin–orbit coupling."], "structure": {"cell": {"a": 3.961, "c": 7.372}, "sites": [["Pt", "4d", 0, 0.5, 0.25], ["Sn", "2a", 0, 0, 0]], "relaxed_in": "r²SCAN", "starting_structure": "a calculated one from the Alexandria database"}, "values": {"mean_charges_e": {"Pt": -0.58, "Sn": 1.15}, "mean_basin_volumes_Å3": {"Pt": 21.3, "Sn": 15.3}}, "ground_state": {"method": "r²SCAN", "program": "our DFT code", "energy_above_hull_meV_per_atom": 58, "magnetic_order": "none"}, "run_times": {"this_property": ["Our DFT code, r²SCAN single point with Bader charges (3 atoms, 3,456 k-points): 20 s on 4 vCPUs (Intel Xeon)."]}}